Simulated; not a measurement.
{"formula": "Cu3SnSeS3", "space_group": "Cm", "property": "electric field gradients and quadrupole couplings", "method": {"name": "r²SCAN", "program": "dft", "known_error": "In our tests on 74 crystals, 83 quadrupole couplings of various elements lay typically 10% from the measured ones, and within 25% four times in five, though small ones can be far off."}, "notes": ["The gradients are for atoms at rest. Vzz is the tensor's principal value of largest size. A coupling is the size of eQVzz/h, for the isotope's tabulated quadrupole moment Q (Stone, IAEA, INDC(NDS)-0833, 2021). A site's number counts its element's sites in the structure's order.", "Spin–orbit coupling is left out, which can move the gradients at and beside Sn. In our tests it moved some heavy elements' by next to nothing, and Bi's in Bi₂Se₃ by over half."], "caution": "Some of these results are doubtful; see the notes after them.", "structure": {"cell": {"a": 7.667, "b": 7.62, "c": 6.67, "beta": 125.04}, "sites": [["Cu", "2a", 0, 0, 0], ["Cu", "4b", -0.0004, 0.2628, 0.5228], ["Sn", "2a", 0.4893, 0, 0.0095], ["Se", "2a", 0.8959, 0, 0.279], ["S", "2a", 0.3612, 0, 0.2718], ["S", "4b", 0.3633, 0.262, 0.7484]], "relaxed_in": "r²SCAN", "starting_structure": "a calculated one from the Open Quantum Materials Database"}, "values": {"sites": {"Cu1": {"Vzz_1e21_V_per_m2": 1.44, "asymmetry": 0.31, "Vzz_axis": "at 60° to its shortest bond (to S)", "isotope": "63Cu", "quadrupole_coupling_size_MHz": 7.65, "highest_NQR_line_MHz": 3.88}, "Cu2": {"Vzz_1e21_V_per_m2": 1.46, "asymmetry": 0.22, "Vzz_axis": "towards a neighbouring Se", "isotope": "63Cu", "quadrupole_coupling_size_MHz": 7.74, "highest_NQR_line_MHz": 3.9}, "Sn": {"Vzz_1e21_V_per_m2": -1.0, "asymmetry": 0.41}, "Se": {"Vzz_1e21_V_per_m2": 25.4, "asymmetry": 0.01}, "S1": {"Vzz_1e21_V_per_m2": 10.4, "asymmetry": 0.12, "isotope": "33S", "quadrupole_coupling_size_MHz": 17.5, "highest_NQR_line_MHz": 8.76}, "S2": {"Vzz_1e21_V_per_m2": 10.4, "asymmetry": 0.01, "isotope": "33S", "quadrupole_coupling_size_MHz": 17.4, "highest_NQR_line_MHz": 8.72}}}, "ground_state": {"method": "r²SCAN", "program": "dft", "energy_above_hull_meV_per_atom": 3, "magnetic_order": "none"}, "notes_on_the_results": {"notes": ["By Löwdin's projections, Cu1's d orbitals hold 9.71 electrons, and dxy + dx²−y² − (dxz + dyz)/2 − dz² is +0.01, with z along the axis of Vzz; Cu2's d orbitals hold 9.71 electrons, and dxy + dx²−y² − (dxz + dyz)/2 − dz² is −0.01, with z along the axis of Vzz. These counts move charge from anions to cations, so they compare only between sites with like neighbours, and to about 0.03 electron. A positive imbalance makes Vzz more positive, but uneven p orbitals, which aren't counted, often outweigh it.", "At Sn, Se, S1 and S2, a coarser mesh of k-points may change the gradient by up to a quarter, or by 0.04 × 10²¹ V/m² where it is small."]}, "run_times": {"this_property": ["r²SCAN single point with electric field gradients, 2 runs (8 atoms): 28 s (1,152 k-points) and 49 s (2,700 k-points) on 16 vCPUs (AMD EPYC).", "r²SCAN single point (8 atoms, 600 k-points): 20 s on 16 vCPUs (AMD EPYC).", "Together these used 26 vCPU-minutes."]}}